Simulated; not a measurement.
{"material": "Si₀.₁₅₆₂₅Ge₀.₈₄₃₇₅/Si₀.₂₈₁₂₅Ge₀.₇₁₈₇₅ on Si₀.₂₈₁₂₅Ge₀.₇₁₈₇₅(110)", "family": "junctions of silicon, germanium and tin", "design": {"substrate": "Si0.28125Ge0.71875", "face": "110", "first": "Si0.15625Ge0.84375", "second": "Si0.28125Ge0.71875"}, "junction": "Si₀.₁₅₆₂₅Ge₀.₈₄₃₇₅/Si₀.₂₈₁₂₅Ge₀.₇₁₈₇₅ on Si₀.₂₈₁₂₅Ge₀.₇₁₈₇₅(110)", "substrate": "Si0.28125Ge0.71875", "face": "110", "method": "VASP. Each layer is strained to the substrate's lattice and relaxed in r²SCAN+rVV10. Its band edges are HSE06's, plus the shift that spin–orbit coupling gives the valence edge in r²SCAN. A superlattice of the two, relaxed in r²SCAN, lines them up. An alloy's conduction edge is the centre of its lowest unfolded valley. Its valence edge comes from the centre of its cell's three top levels, split again by the standard three-band formula, with its parents' calculated splitting under this strain and the cell's own strength of spin–orbit coupling.", "check_against_measurements": {"summary": "Against 19 measured junctions on (001), the barrier for holes missed by 0.10 eV on average, which passed narrowly. Most were measured by only one laboratory each, 17 have pure silicon as one side, and only three differ in tin, by up to 10%. The four barriers for electrons all join silicon to alloys with at most 35% germanium, so those in germanium-rich or tin alloys are unchecked, as are junctions of germanium with its tin alloys, the (110) face and the gaps.", "properties": {"barrier for holes": {"bar": "met", "least_change_taken_as_resolved": "0.2 eV"}, "barrier for electrons": {"bar": "missed, with only four measured junctions against the six needed, though those were 0.05 eV off on average", "least_change_taken_as_resolved": "0.2 eV"}}}, "limits": "The atoms are at rest and the interfaces abrupt. Each layer is taken as coherent and uniform, whether or not it could be grown so. This method's gaps are mostly too small, by up to about 0.3 eV in cubic III–V compounds, 0.5 in cubic II–VI ones and 0.9 in ZnO, so it can close a narrow gap that is really open. Against the centre of the top levels in cells of 256 atoms, in r²SCAN without spin–orbit coupling, an alloy's valence edge was mostly within 0.04 eV, but up to 0.12 too low in alloys of very unlike anions, whose highest, partly localised level lay up to 0.18 above it. The small cell also mixes the valleys, so the conduction edge can lie 0.3 eV above the cell's lowest level, and is then uncertain by about 0.1.", "definition": "A barrier is the step in energy that a carrier meets in passing from the first layer into the second, as the mean of the superlattice's two interfaces. For electrons it is the second layer's conduction edge less the first's, and for holes the first layer's valence edge less the second's.", "barriers_eV": {"HSE06": {"electrons": -0.061, "holes": 0.128}, "HSE06 with spin–orbit coupling": {"electrons": -0.061, "holes": 0.134}}, "alignment_as_calculated": "of type II, with electrons in the second layer and holes in the first, whose edges lie 0.81 eV apart, though its smaller barrier is near enough to zero for the method's error to change the type", "first_layer": {"material": "Si0.15625Ge0.84375", "cell": "one special quasirandom structure of 32 atoms", "unstrained_a_by_Vegards_law_A": 5.616, "mean_strain_in_plane_percent": -0.48, "strain_along_growth_axis_percent": 0.11, "mean_tensile_stress_in_plane_GPa": -0.7, "mean_bond_lengths_A": {"Ge–Ge": 2.437, "Si–Ge": 2.398, "Si–Si": 2.363}, "band_gap_eV": {"HSE06": 0.956, "HSE06 with spin–orbit coupling": 0.875}, "HSE06_valleys_above_conduction_edge_eV": {"L": [0.07, 0.08, 0.0, 0.01], "Δ": [0.06, 0.06, 0.01], "X": [0.17, 0.19, 0.12], "Γ": [0.49]}, "splitting_of_top_two_valence_bands_from_its_parents_under_this_strain_eV": 0.04, "small_cells_own_highest_level_above_the_valence_edge_eV": -0.006, "structure_before_relaxing": {"cell_A": [[7.904, 0.0, 0.0], [0.0, 11.178, 0.0], [0.0, 0.0, 7.965]], "symbols": ["Si", "Ge", "Ge", "Ge", "Ge", "Ge", "Si", "Si", "Si", "Ge", "Ge", "Ge", "Ge", "Ge", "Ge", "Ge", "Ge", "Ge", "Ge", "Ge", "Ge", "Ge", "Ge", "Ge", "Si", "Ge", "Ge", "Ge", "Ge", "Ge", "Ge", "Ge"], "positions_A": [[0.0, 0.0, 0.996], [0.0, 1.397, 2.987], [1.976, 2.794, 2.987], [1.976, 4.192, 0.996], [0.0, 0.0, 4.978], [0.0, 1.397, 6.97], [1.976, 2.794, 6.97], [1.976, 4.192, 4.978], [0.0, 5.589, 0.996], [0.0, 6.986, 2.987], [1.976, 8.384, 2.987], [1.976, 9.781, 0.996], [0.0, 5.589, 4.978], [0.0, 6.986, 6.97], [1.976, 8.384, 6.97], [1.976, 9.781, 4.978], [3.952, 0.0, 0.996], [3.952, 1.397, 2.987], [5.928, 2.794, 2.987], [5.928, 4.192, 0.996], [3.952, 0.0, 4.978], [3.952, 1.397, 6.97], [5.928, 2.794, 6.97], [5.928, 4.192, 4.978], [3.952, 5.589, 0.996], [3.952, 6.986, 2.987], [5.928, 8.384, 2.987], [5.928, 9.781, 0.996], [3.952, 5.589, 4.978], [3.952, 6.986, 6.97], [5.928, 8.384, 6.97], [5.928, 9.781, 4.978]]}, "structure_after_relaxing": {"cell_A": [[7.904, 0.0, 0.0], [0.0, 11.178, 0.0], [0.0, 0.0, 7.951]], "symbols": ["Si", "Ge", "Ge", "Ge", "Ge", "Ge", "Si", "Si", "Si", "Ge", "Ge", "Ge", "Ge", "Ge", "Ge", "Ge", "Ge", "Ge", "Ge", "Ge", "Ge", "Ge", "Ge", "Ge", "Si", "Ge", "Ge", "Ge", "Ge", "Ge", "Ge", "Ge"], "positions_A": [[0.008, 0.016, 0.989], [0.006, 1.385, 2.954], [1.971, 2.826, 2.997], [1.976, 4.212, 0.966], [0.003, 0.009, 4.973], [0.032, 1.408, 6.984], [1.971, 2.824, 6.943], [1.972, 4.162, 4.996], [0.005, 5.584, 0.99], [0.009, 6.948, 2.958], [1.972, 8.379, 2.97], [1.948, 9.801, 0.994], [0.031, 5.562, 4.974], [0.004, 6.955, 6.982], [1.972, 8.379, 6.969], [1.975, 9.766, 4.97], [3.943, 0.015, 0.989], [3.946, 1.408, 2.981], [5.932, 2.802, 2.969], [5.928, 4.236, 0.993], [3.948, 0.008, 4.974], [3.921, 1.431, 6.957], [5.933, 2.803, 6.97], [5.932, 4.183, 4.97], [3.947, 5.585, 0.99], [3.944, 6.955, 2.955], [5.933, 8.372, 2.973], [5.955, 9.808, 0.99], [3.921, 5.562, 4.975], [3.948, 6.962, 6.986], [5.932, 8.374, 6.966], [5.929, 9.771, 4.973]]}}, "second_layer": {"material": "Si0.28125Ge0.71875", "cell": "one special quasirandom structure of 32 atoms", "unstrained_a_by_Vegards_law_A": 5.589, "mean_strain_in_plane_percent": 0.0, "strain_along_growth_axis_percent": -0.17, "mean_tensile_stress_in_plane_GPa": 0.2, "mean_bond_lengths_A": {"Ge–Ge": 2.441, "Si–Ge": 2.401, "Si–Si": 2.366}, "band_gap_eV": {"HSE06": 1.023, "HSE06 with spin–orbit coupling": 0.948}, "HSE06_valleys_above_conduction_edge_eV": {"Δ": [0.02, 0.02, 0.0], "X": [0.16, 0.12, 0.08], "L": [0.14, 0.14, 0.13, 0.15], "Γ": [0.78]}, "splitting_of_top_two_valence_bands_from_its_parents_under_this_strain_eV": 0.0, "small_cells_own_highest_level_above_the_valence_edge_eV": 0.01, "structure_before_relaxing": {"cell_A": [[7.904, 0.0, 0.0], [0.0, 11.178, 0.0], [0.0, 0.0, 7.904]], "symbols": ["Si", "Si", "Si", "Ge", "Ge", "Si", "Ge", "Ge", "Ge", "Si", "Ge", "Ge", "Ge", "Ge", "Ge", "Ge", "Ge", "Ge", "Ge", "Si", "Si", "Ge", "Ge", "Ge", "Ge", "Ge", "Ge", "Si", "Ge", "Ge", "Ge", "Si"], "positions_A": [[0.0, 0.0, 0.988], [0.0, 1.397, 2.964], [1.976, 2.794, 2.964], [1.976, 4.192, 0.988], [0.0, 0.0, 4.94], [0.0, 1.397, 6.916], [1.976, 2.794, 6.916], [1.976, 4.192, 4.94], [0.0, 5.589, 0.988], [0.0, 6.986, 2.964], [1.976, 8.384, 2.964], [1.976, 9.781, 0.988], [0.0, 5.589, 4.94], [0.0, 6.986, 6.916], [1.976, 8.384, 6.916], [1.976, 9.781, 4.94], [3.952, 0.0, 0.988], [3.952, 1.397, 2.964], [5.928, 2.794, 2.964], [5.928, 4.192, 0.988], [3.952, 0.0, 4.94], [3.952, 1.397, 6.916], [5.928, 2.794, 6.916], [5.928, 4.192, 4.94], [3.952, 5.589, 0.988], [3.952, 6.986, 2.964], [5.928, 8.384, 2.964], [5.928, 9.781, 0.988], [3.952, 5.589, 4.94], [3.952, 6.986, 6.916], [5.928, 8.384, 6.916], [5.928, 9.781, 4.94]]}, "structure_after_relaxing": {"cell_A": [[7.904, 0.0, 0.0], [0.0, 11.178, 0.0], [0.0, 0.0, 7.891]], "symbols": ["Si", "Si", "Si", "Ge", "Ge", "Si", "Ge", "Ge", "Ge", "Si", "Ge", "Ge", "Ge", "Ge", "Ge", "Ge", "Ge", "Ge", "Ge", "Si", "Si", "Ge", "Ge", "Ge", "Ge", "Ge", "Ge", "Si", "Ge", "Ge", "Ge", "Si"], "positions_A": [[-0.023, 0.027, 0.991], [0.013, 1.392, 2.932], [1.949, 2.749, 2.958], [1.966, 4.157, 1.016], [-0.027, 0.034, 4.929], [-0.011, 1.371, 6.933], [1.946, 2.752, 6.905], [1.957, 4.156, 4.901], [-0.028, 5.589, 1.017], [-0.012, 7.0, 2.958], [1.947, 8.372, 2.954], [1.939, 9.81, 0.99], [-0.001, 5.612, 4.9], [-0.009, 6.993, 6.904], [1.972, 8.394, 6.909], [1.992, 9.809, 4.927], [3.976, -0.023, 0.995], [3.936, 1.393, 2.981], [5.955, 2.782, 2.932], [5.936, 4.18, 0.992], [3.98, -0.015, 4.922], [3.966, 1.369, 6.883], [5.961, 2.788, 6.932], [5.943, 4.181, 4.928], [3.978, 5.552, 0.991], [3.966, 6.998, 2.95], [5.96, 8.425, 2.959], [5.964, 9.815, 0.995], [3.95, 5.576, 4.928], [3.962, 6.992, 6.914], [5.932, 8.448, 6.904], [5.916, 9.816, 4.923]]}}, "superlattice_before_relaxing": {"cell_A": [[7.904, 0.0, 0.0], [0.0, 11.178, 0.0], [0.0, 0.0, 31.684]], "symbols": ["Si", "Ge", "Ge", "Ge", "Ge", "Ge", "Si", "Si", "Si", "Ge", "Ge", "Ge", "Ge", "Ge", "Ge", "Ge", "Ge", "Ge", "Ge", "Ge", "Ge", "Ge", "Ge", "Ge", "Si", "Ge", "Ge", "Ge", "Ge", "Ge", "Ge", "Ge", "Si", "Ge", "Ge", "Ge", "Ge", "Ge", "Si", "Si", "Si", "Ge", "Ge", "Ge", "Ge", "Ge", "Ge", "Ge", "Ge", "Ge", "Ge", "Ge", "Ge", "Ge", "Ge", "Ge", "Si", "Ge", "Ge", "Ge", "Ge", "Ge", "Ge", "Ge", "Si", "Si", "Si", "Ge", "Ge", "Si", "Ge", "Ge", "Ge", "Si", "Ge", "Ge", "Ge", "Ge", "Ge", "Ge", "Ge", "Ge", "Ge", "Si", "Si", "Ge", "Ge", "Ge", "Ge", "Ge", "Ge", "Si", "Ge", "Ge", "Ge", "Si", "Si", "Si", "Si", "Ge", "Ge", "Si", "Ge", "Ge", "Ge", "Si", "Ge", "Ge", "Ge", "Ge", "Ge", "Ge", "Ge", "Ge", "Ge", "Si", "Si", "Ge", "Ge", "Ge", "Ge", "Ge", "Ge", "Si", "Ge", "Ge", "Ge", "Si"], "positions_A": [[0.008, 0.016, 0.989], [0.006, 1.385, 2.954], [1.971, 2.826, 2.997], [1.976, 4.212, 0.966], [0.003, 0.009, 4.973], [0.032, 1.408, 6.984], [1.971, 2.824, 6.943], [1.972, 4.162, 4.996], [0.005, 5.584, 0.99], [0.009, 6.948, 2.958], [1.972, 8.379, 2.97], [1.948, 9.801, 0.994], [0.031, 5.562, 4.974], [0.004, 6.955, 6.982], [1.972, 8.379, 6.969], [1.975, 9.766, 4.97], [3.943, 0.015, 0.989], [3.946, 1.408, 2.981], [5.932, 2.802, 2.969], [5.928, 4.236, 0.993], [3.948, 0.008, 4.974], [3.921, 1.431, 6.957], [5.933, 2.803, 6.97], [5.932, 4.183, 4.97], [3.947, 5.585, 0.99], [3.944, 6.955, 2.955], [5.933, 8.372, 2.973], [5.955, 9.808, 0.99], [3.921, 5.562, 4.975], [3.948, 6.962, 6.986], [5.932, 8.374, 6.966], [5.929, 9.771, 4.973], [0.008, 0.016, 8.94], [0.006, 1.385, 10.905], [1.971, 2.826, 10.948], [1.976, 4.212, 8.917], [0.003, 0.009, 12.924], [0.032, 1.408, 14.935], [1.971, 2.824, 14.894], [1.972, 4.162, 12.947], [0.005, 5.584, 8.942], [0.009, 6.948, 10.91], [1.972, 8.379, 10.921], [1.948, 9.801, 8.945], [0.031, 5.562, 12.926], [0.004, 6.955, 14.933], [1.972, 8.379, 14.921], [1.975, 9.766, 12.921], [3.943, 0.015, 8.94], [3.946, 1.408, 10.932], [5.932, 2.802, 10.92], [5.928, 4.236, 8.945], [3.948, 0.008, 12.925], [3.921, 1.431, 14.909], [5.933, 2.803, 14.921], [5.932, 4.183, 12.921], [3.947, 5.585, 8.942], [3.944, 6.955, 10.906], [5.933, 8.372, 10.924], [5.955, 9.808, 8.941], [3.921, 5.562, 12.926], [3.948, 6.962, 14.937], [5.932, 8.374, 14.917], [5.929, 9.771, 12.924], [7.881, 0.027, 16.893], [0.013, 1.392, 18.834], [1.949, 2.749, 18.86], [1.966, 4.157, 16.919], [7.877, 0.034, 20.831], [7.893, 1.371, 22.835], [1.946, 2.752, 22.808], [1.957, 4.156, 20.804], [7.876, 5.589, 16.92], [7.892, 7.0, 18.861], [1.947, 8.372, 18.857], [1.939, 9.81, 16.892], [7.903, 5.612, 20.803], [7.895, 6.993, 22.807], [1.972, 8.394, 22.811], [1.992, 9.809, 20.83], [3.976, 11.155, 16.898], [3.936, 1.393, 18.883], [5.955, 2.782, 18.835], [5.936, 4.18, 16.894], [3.98, 11.163, 20.825], [3.966, 1.369, 22.785], [5.961, 2.788, 22.835], [5.943, 4.181, 20.83], [3.978, 5.552, 16.893], [3.966, 6.998, 18.853], [5.96, 8.425, 18.862], [5.964, 9.815, 16.897], [3.95, 5.576, 20.83], [3.962, 6.992, 22.816], [5.932, 8.448, 22.807], [5.916, 9.816, 20.825], [7.881, 0.027, 24.784], [0.013, 1.392, 26.725], [1.949, 2.749, 26.751], [1.966, 4.157, 24.81], [7.877, 0.034, 28.722], [7.893, 1.371, 30.726], [1.946, 2.752, 30.699], [1.957, 4.156, 28.695], [7.876, 5.589, 24.81], [7.892, 7.0, 26.751], [1.947, 8.372, 26.748], [1.939, 9.81, 24.783], [7.903, 5.612, 28.693], [7.895, 6.993, 30.698], [1.972, 8.394, 30.702], [1.992, 9.809, 28.721], [3.976, 11.155, 24.788], [3.936, 1.393, 26.774], [5.955, 2.782, 26.726], [5.936, 4.18, 24.785], [3.98, 11.163, 28.716], [3.966, 1.369, 30.676], [5.961, 2.788, 30.726], [5.943, 4.181, 28.721], [3.978, 5.552, 24.784], [3.966, 6.998, 26.744], [5.96, 8.425, 26.753], [5.964, 9.815, 24.788], [3.95, 5.576, 28.721], [3.962, 6.992, 30.707], [5.932, 8.448, 30.698], [5.916, 9.816, 28.716]]}, "superlattice_after_relaxing": {"cell_A": [[7.904, 0.0, 0.0], [0.0, 11.178, 0.0], [0.0, 0.0, 31.684]], "symbols": ["Si", "Ge", "Ge", "Ge", "Ge", "Ge", "Si", "Si", "Si", "Ge", "Ge", "Ge", "Ge", "Ge", "Ge", "Ge", "Ge", "Ge", "Ge", "Ge", "Ge", "Ge", "Ge", "Ge", "Si", "Ge", "Ge", "Ge", "Ge", "Ge", "Ge", "Ge", "Si", "Ge", "Ge", "Ge", "Ge", "Ge", "Si", "Si", "Si", "Ge", "Ge", "Ge", "Ge", "Ge", "Ge", "Ge", "Ge", "Ge", "Ge", "Ge", "Ge", "Ge", "Ge", "Ge", "Si", "Ge", "Ge", "Ge", "Ge", "Ge", "Ge", "Ge", "Si", "Si", "Si", "Ge", "Ge", "Si", "Ge", "Ge", "Ge", "Si", "Ge", "Ge", "Ge", "Ge", "Ge", "Ge", "Ge", "Ge", "Ge", "Si", "Si", "Ge", "Ge", "Ge", "Ge", "Ge", "Ge", "Si", "Ge", "Ge", "Ge", "Si", "Si", "Si", "Si", "Ge", "Ge", "Si", "Ge", "Ge", "Ge", "Si", "Ge", "Ge", "Ge", "Ge", "Ge", "Ge", "Ge", "Ge", "Ge", "Si", "Si", "Ge", "Ge", "Ge", "Ge", "Ge", "Ge", "Si", "Ge", "Ge", "Ge", "Si"], "positions_A": [[0.0, 0.027, 0.966], [0.007, 1.393, 2.941], [1.969, 2.839, 3.01], [1.975, 4.232, 0.99], [0.004, 0.014, 4.964], [0.031, 1.41, 6.982], [1.971, 2.826, 6.951], [1.972, 4.165, 5.01], [-0.002, 5.596, 0.984], [0.009, 6.947, 2.96], [1.969, 8.384, 2.967], [1.944, 9.81, 0.994], [0.032, 5.565, 4.978], [0.003, 6.961, 6.983], [1.971, 8.385, 6.971], [1.975, 9.769, 4.968], [3.95, 0.009, 0.992], [3.944, 1.417, 2.975], [5.933, 2.809, 2.97], [5.929, 4.231, 0.987], [3.947, 0.014, 4.968], [3.92, 1.433, 6.957], [5.932, 2.806, 6.974], [5.932, 4.187, 4.973], [3.954, 5.592, 0.99], [3.943, 6.957, 2.956], [5.935, 8.37, 2.973], [5.958, 9.804, 0.991], [3.92, 5.567, 4.978], [3.949, 6.969, 6.987], [5.933, 8.382, 6.968], [5.928, 9.776, 4.969], [0.008, 0.022, 8.942], [0.006, 1.391, 10.908], [1.971, 2.834, 10.954], [1.976, 4.216, 8.921], [0.001, 0.011, 12.927], [0.025, 1.401, 14.944], [1.968, 2.809, 14.893], [1.973, 4.166, 12.956], [0.005, 5.588, 8.94], [0.01, 6.95, 10.908], [1.972, 8.384, 10.92], [1.946, 9.807, 8.946], [0.029, 5.565, 12.924], [-0.002, 6.969, 14.919], [1.969, 8.383, 14.918], [1.976, 9.771, 12.92], [3.943, 0.02, 8.943], [3.945, 1.414, 10.935], [5.932, 2.807, 10.929], [5.928, 4.239, 8.95], [3.951, 0.014, 12.928], [3.928, 1.426, 14.92], [5.936, 2.814, 14.943], [5.931, 4.186, 12.933], [3.947, 5.589, 8.938], [3.942, 6.958, 10.898], [5.932, 8.373, 10.932], [5.956, 9.812, 8.948], [3.923, 5.571, 12.919], [3.955, 6.979, 14.92], [5.937, 8.406, 14.952], [5.928, 9.774, 12.934], [7.889, 0.016, 16.915], [0.013, 1.384, 18.844], [1.949, 2.738, 18.846], [1.967, 4.138, 16.894], [7.877, 0.029, 20.839], [7.893, 1.367, 22.838], [1.945, 2.75, 22.799], [1.957, 4.152, 20.789], [7.882, 5.578, 16.927], [7.892, 7.001, 18.859], [1.948, 8.368, 18.859], [1.941, 9.802, 16.892], [7.902, 5.61, 20.799], [7.895, 6.987, 22.807], [1.972, 8.388, 22.813], [1.993, 9.805, 20.832], [3.97, 11.162, 16.893], [3.937, 1.385, 18.888], [5.955, 2.775, 18.832], [5.935, 4.185, 16.9], [3.981, 11.157, 20.828], [3.966, 1.367, 22.784], [5.962, 2.785, 22.832], [5.945, 4.175, 20.827], [3.972, 5.545, 16.894], [3.966, 6.996, 18.851], [5.959, 8.428, 18.862], [5.964, 9.819, 16.897], [3.952, 5.571, 20.828], [3.962, 6.985, 22.818], [5.933, 8.441, 22.806], [5.916, 9.81, 20.829], [7.882, 0.022, 24.782], [0.013, 1.385, 26.72], [1.948, 2.74, 26.744], [1.966, 4.152, 24.805], [7.879, 0.032, 28.718], [7.9, 1.377, 30.718], [1.948, 2.768, 30.701], [1.955, 4.151, 28.684], [7.875, 5.584, 24.813], [7.891, 6.997, 26.753], [1.946, 8.367, 26.748], [1.939, 9.805, 24.784], [7.906, 5.609, 28.695], [7.9, 6.98, 30.711], [1.974, 8.391, 30.705], [1.991, 9.803, 28.721], [3.977, 11.151, 24.786], [3.937, 1.387, 26.772], [5.956, 2.776, 26.718], [5.937, 4.175, 24.781], [3.977, 11.156, 28.713], [3.959, 1.375, 30.663], [5.959, 2.778, 30.704], [5.946, 4.177, 28.71], [3.979, 5.546, 24.789], [3.967, 6.995, 26.75], [5.961, 8.424, 26.745], [5.965, 9.811, 24.782], [3.948, 5.566, 28.727], [3.955, 6.976, 30.724], [5.929, 8.417, 30.663], [5.917, 9.812, 28.707]]}, "run_times": ["r²SCAN+rVV10 relaxation of a strained layer in VASP, 2 runs (32 atoms): 2,527 to 2,608 s each on 16 vCPUs (AMD EPYC).", "r²SCAN and HSE06 levels of a strained layer in VASP, 2 runs (32 atoms): 2,828 to 3,684 s each on 16 vCPUs (AMD EPYC).", "r²SCAN levels of a strained layer, without and with spin–orbit coupling, in VASP, 2 runs (32 atoms): 857 to 1,146 s each on 16 vCPUs (AMD EPYC).", "r²SCAN relaxation of the superlattice in VASP, 2 runs (128 atoms): 4,417 to 5,328 s each on 60 vCPUs (AMD EPYC)."]}